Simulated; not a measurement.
{"material": "A free film of rock salt (Fm-3m) MgO with (110) faces, 10 layers of cations thick, in a 2×2 cell, at its crystal's own lattice, with 1 × (NH3 taken up) on each face of the cell", "series": ["A free film of rock salt (Fm-3m) MgO with (110) faces, 10 layers of cations thick, in a 2×2 cell, at its crystal's own lattice, with both faces ended alike. What changes is the ending.", "A free film of rock salt (Fm-3m) MgO with (110) faces, 10 layers of cations thick, in a 2×2 cell, at its crystal's own lattice, with n × (NH3 taken up) on each face of the cell. What changes is the number n."], "method": "Plane-wave PAW DFT in VASP 6.6.1, with static nuclei and a 600 eV cutoff, on a neutral periodic film of Mg40O40H6N2 with 14 Å of vacuum and a dipole correction. It was cut from the crystal's r²SCAN+rVV10 structure (indexed on a cell of 4.187, 4.187 and 4.187 Å at 90.0°, 90.0° and 90.0°), with a face of 5.921 × 8.374 Å at 90.0°. Energies are on a 3×1 k-mesh that is shifted off Γ. Levels are on a 3×2 one with Γ, which can miss a band's edge, and so are HSE06's energies, as differences from r²SCAN+rVV10's. One-shot HSE06 is HSE06's energy and levels on r²SCAN+rVV10's orbitals, without self-consistency. There is no vibrational energy, substrate or electrode. The learned potential PET-MAD, with an electrostatic term of ours, relaxed 483 arrangements of a face on 1 cut of the crystal, with the inside held, and then 38 whole films. With its steps, r²SCAN+rVV10 relaxed 3 structures, and this is the lowest that keeps the phase. The others ended +0.12 and +0.24 eV from it. No larger cell was searched, and no other phase unless the film fell into it. Its cations were cut only as they can be in the face's smallest cell. Every atom was free, with no symmetry. The other functionals' values are single points on that structure and on its crystal's. By our own marks, a film keeps its phase if at most a twentieth of its middle layers' bonds break, as few are new, and as vectors they lie within 0.35 Å of the crystal's on average. A bond that moves by over 1.2 Å counts as broken.", "known_errors": ["r²SCAN+rVV10's adsorption energies of water, with no vibrations, against 10 heats measured on oxides' powders: 39% off on average (our mark is 25%), and 10 are too large in size; the changes between them are 59% off (mark 50%), and 26 of 33 go the right way. This missed our marks.", "r²SCAN+rVV10's adsorption energies of water and ammonia, with no vibrations, against 6 from thermal desorption off single faces of TiO2 and MgO: 24% off on average (our mark is 25%), and 5 are too large in size; the changes between them are 40% off (mark 50%), and 6 of 6 go the right way. This met our marks.", "r²SCAN+rVV10's surface energies with water, against 7 measured on powders: 62% off on average (our mark is 25%), and 0 are too large in size; the changes between them are 92% off (mark 50%), and 13 of 17 go the right way. This missed our marks.", "The crystals' ionisation energies in HSE06, one-shot or self-consistent, against 9 from photoemission on oxides and GaN: 7% off on average (our mark is 10%), and 3 are too large in size; the changes between them are 71% off (mark 50%), and 24 of 27 go the right way. This missed our marks.", "A search with twice the effort, from another seed, found a lower form, by over 0.02 J/m², in 3 of 34 films with an ending or moved ions that keep their phase. The largest gain was 0.09 J/m², or 8% of their mean surface energy.", "The records give the forms so found, but a film with no such start may have missed as much.", "With hydrogen on the faces, the levels depend on which of several nearly tied arrangements is lowest. In 33 of our first 94 watered films with several forms, those within 0.1 eV of each other differed by over 0.5 eV in the vacuum's step, and by up to 1.9 eV, or 30% of an ionisation energy.", "In PBEsol, Quantum ESPRESSO's energies for each area differ from VASP's by 1.1% on average, in 82 of our bare films.", "On average over the 12 of our bare MgO films that had both, one-shot HSE06 differs from self-consistent HSE06 by 0.3% in the energy for each area, +0.18 eV (+3.1%) in the ionisation energy and +0.05 eV (+1.3%) in the gap."], "thickness_at_the_crystal's_density_nm": 1.48, "r²SCAN+rVV10_phase": "Of the 144 bonds that its middle has as cut, it has broken 0, and it has made 0 new. As vectors they lie 0.02 Å from the crystal's. The coordination there is 6.0. So it keeps its phase.", "energies": {"about": "The film's energy over that of its crystal and the gases, for the area of its two faces, so it's their mean. The cell takes up 2 NH3, as free molecules at 0 K.", "surface_energy_J_per_m2": {"r²SCAN+rVV10": 2.054, "r²SCAN": 1.907, "PBEsol": 1.793, "LDA": 1.857, "one-shot HSE06": 1.821, "spread_as_percent_of_the_main_value": 13}, "the_compound's_usual_phase": "rock salt (Fm-3m)", "the_film's_energy_over_that_phase's_crystal_and_the_gases_meV_per_cation": {"r²SCAN+rVV10": 317.8, "r²SCAN": 295.1, "PBEsol": 277.4, "LDA": 287.3, "one-shot HSE06": 281.8}, "coverage": "2.02 × (NH3 taken up) per nm²", "energy_of_the_change_from_the_bare_film_eV": {"for": "each (NH3 taken up)", "r²SCAN+rVV10": -2.011, "r²SCAN": -1.891, "PBEsol": -1.771, "LDA": -2.146, "one-shot HSE06": -1.823, "methods_agree_on_the_sign": "yes"}}, "r²SCAN+rVV10_stress": {"about": "The film's stress beyond its crystal's, as the mean of its two faces. It's positive where a face would shrink, and x is along the cell's first axis.", "surface_stress_N_per_m": {"xx": -3.57, "yy": 2.2, "xy": 0.13}}, "levels_eV": {"the_top's_vacuum_over_the_bottom's": {"r²SCAN+rVV10": 0.0, "r²SCAN": 0.0, "PBEsol": 0.0, "LDA": 0.0}, "about_the_edges": "Against the vacuum beside each face. The film's own edges are its last filled and first empty levels, wherever in the film they lie. The crystal's edges are those of the bulk, placed by the mean potential at the middle layers' cations, so they leave out surface states and confinement.", "the_film's_own_edges": {"r²SCAN+rVV10": {"top": {"ionisation_energy": 4.85, "electron_affinity": 1.8}, "bottom": {"ionisation_energy": 4.85, "electron_affinity": 1.79}, "gap": 3.06}, "one-shot HSE06": {"top": {"ionisation_energy": 5.69, "electron_affinity": 1.67}, "bottom": {"ionisation_energy": 5.69, "electron_affinity": 1.67}, "gap": 4.02}}, "the_crystal's_edges": {"r²SCAN+rVV10": {"top": {"ionisation_energy": 5.76, "electron_affinity": 0.01}, "bottom": {"ionisation_energy": 5.76, "electron_affinity": 0.01}, "gap": 5.75}, "one-shot HSE06": {"top": {"ionisation_energy": 6.54, "electron_affinity": -0.06}, "bottom": {"ionisation_energy": 6.54, "electron_affinity": -0.06}, "gap": 6.6}}, "change_in_the_crystal's_ionisation_energy_from_the_bare_film_as_the_faces'_mean": {"r²SCAN+rVV10": -0.05, "one-shot HSE06": -0.05, "methods_agree_on_the_sign": "too close to tell"}}, "r²SCAN+rVV10_structure": {"about": "Coordinations are Hoppe's effective ones, with their weighted bond lengths. An anion's charge is Bader's, with its hydrogens'. A face's anions are those down to 1.2 Å under its outer layer of cations.", "space_group_within_0.05_A": "P-1", "its_cut_leaves_two_like_faces": true, "the_crystal": {"coordination": 6.0, "bond_A": 2.093, "bader_charge_e": 1.67, "anions": ["4 O on 6 cations at 2.09 Å, -1.67 e"]}, "layers_of_cations_from_the_top": {"coordination": [4.2, 5.9, 6.0, 6.0, 6.0, 6.0, 6.0, 6.0, 5.9, 4.2], "bond_A": [2.03, 2.077, 2.095, 2.093, 2.094, 2.094, 2.093, 2.095, 2.077, 2.03], "bader_charge_e": [1.65, 1.66, 1.67, 1.67, 1.67, 1.67, 1.67, 1.67, 1.66, 1.65]}, "spacings_between_them_A": [1.355, 1.541, 1.458, 1.491, 1.473, 1.491, 1.459, 1.541, 1.355], "their_changes_from_the_crystal's_percent": [-8.5, 4.1, -1.5, 0.8, -0.5, 0.7, -1.5, 4.1, -8.5], "each_face's_anions_and_any_foreign_ones_inside": {"top": ["1 NH2 on 2 cations at 2.08 Å, -0.80 e", "3 O on 4 cations at 2.02 Å, -1.63 e", "1 OH on 3 cations at 2.07 Å, -0.88 e"], "bottom": ["1 NH2 on 2 cations at 2.08 Å, -0.80 e", "3 O on 4 cations at 2.02 Å, -1.63 e", "1 OH on 3 cations at 2.07 Å, -0.89 e"]}, "cell_A": [[5.921, 0.0, 0.0], [0.0, 8.374, 0.0], [0.0, 0.0, 31.8]], "fractional_positions": {"H": "0.7858 0.9267 0.7792; 0.7360 0.1162 0.7754; 0.9489 0.2315 0.7364; 0.3014 0.5182 0.2637; 0.5138 0.6336 0.2248; 0.4644 0.8232 0.2208", "N": "0.7736 0.0177 0.7582; 0.4766 0.7324 0.2419", "Mg": "0.5207 0.9966 0.7117; 0.9885 0.9685 0.7096; 0.4997 0.5023 0.7042; 0.9990 0.5149 0.7027; 0.2565 0.2480 0.6656; 0.2547 0.7515 0.6646; 0.7433 0.2502 0.6640; 0.7456 0.7491 0.6635; 0.9996 0.0003 0.6170; 0.5012 0.0001 0.6169; 0.4990 0.4998 0.6150; 0.0005 0.5002 0.6149; 0.2499 0.2492 0.5705; 0.7500 0.2491 0.5702; 0.2496 0.7510 0.5700; 0.7504 0.7511 0.5698; 0.5002 0.0000 0.5235; 0.9998 0.9999 0.5235; 0.5000 0.5001 0.5229; 0.9999 0.5002 0.5229; 0.2501 0.2498 0.4772; 0.7499 0.2499 0.4772; 0.2501 0.7501 0.4766; 0.7498 0.7500 0.4766; 0.4997 0.9989 0.4303; 0.0004 0.9990 0.4302; 0.5000 0.5009 0.4299; 0.0001 0.5009 0.4297; 0.2495 0.2498 0.3852; 0.7511 0.2502 0.3851; 0.7488 0.7499 0.3832; 0.2504 0.7498 0.3831; 0.5043 0.0009 0.3366; 0.5067 0.4998 0.3361; 0.9952 0.9985 0.3355; 0.9935 0.5020 0.3345; 0.2510 0.2350 0.2975; 0.7503 0.2477 0.2959; 0.2617 0.7815 0.2905; 0.7294 0.7534 0.2884", "O": "0.9974 0.2802 0.7104; 0.5022 0.2623 0.7081; 0.5010 0.7411 0.7070; 0.9999 0.7398 0.7061; 0.2484 0.0025 0.6678; 0.7526 0.0013 0.6634; 0.2488 0.4979 0.6617; 0.7496 0.4993 0.6613; 0.0007 0.2492 0.6178; 0.4994 0.2486 0.6161; 0.4991 0.7514 0.6158; 0.0007 0.7512 0.6158; 0.2498 0.0005 0.5708; 0.7503 0.0005 0.5701; 0.7500 0.4996 0.5695; 0.2498 0.4996 0.5694; 0.0002 0.2499 0.5237; 0.4998 0.2499 0.5234; 0.4998 0.7502 0.5232; 0.0001 0.7501 0.5230; 0.2498 0.9999 0.4771; 0.7502 0.9998 0.4769; 0.7502 0.5001 0.4767; 0.2498 0.5001 0.4764; 0.0002 0.2504 0.4307; 0.5000 0.2504 0.4306; 0.4997 0.7495 0.4301; 0.0002 0.7495 0.4294; 0.2493 0.9988 0.3844; 0.7509 0.9985 0.3844; 0.7506 0.5015 0.3840; 0.2493 0.5008 0.3823; 0.5004 0.2507 0.3389; 0.0013 0.2521 0.3384; 0.4975 0.7487 0.3367; 0.0017 0.7475 0.3323; 0.2501 0.0102 0.2941; 0.7489 0.0090 0.2931; 0.7478 0.4877 0.2920; 0.2527 0.4697 0.2897"}}, "run_times": ["a search of the faces with the learned potential PET-MAD, 5 runs (20 to 88 atoms): 69 to 286 s each on 16 vCPUs (AMD EPYC, Intel Xeon).", "relaxations with the learned potential PET-MAD (88 atoms): 46 s on 8 vCPUs (AMD EPYC).", "a film's PBEsol single point in Quantum ESPRESSO (20 atoms): 116 s on 16 vCPUs (AMD EPYC).", "a crystal's PBEsol single point in Quantum ESPRESSO (2 atoms): 17 s on 8 vCPUs (AMD EPYC)."]}